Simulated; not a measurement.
{"formula": "K3Ir(CN)6", "space_group": "Pbcn", "property": "effective masses", "method": {"name": "r²SCAN without spin–orbit coupling or phonons, as the bare bands' conductivity masses, averaged over each edge's carriers at 300 K", "program": "The DFT code and BoltzTraP2 26.3.1"}, "notes": ["A carrier's mass is the harmonic mean over directions.", "The distance to the next band is the least at one k-point, among the states within 0.1 eV of the edge.", "Spin–orbit coupling on its heavy atoms can change the masses markedly.", "Coordinates of k are in the reciprocal axes of the conventional cell.", "The remaining notes are on the crystal's structure and ground state.", "The gap in r²SCAN is typically 20 to 30% too narrow, by our tests.", "With spin–orbit coupling a gap in r²SCAN is usually too narrow, so it needn't be nearer the real one than the gap without."], "caution": "Some of these results are doubtful; see the notes after them.", "values": {"electron_mass_mₑ": 2.8, "electron_masses_by_direction_mₑ": {"along b": 1.9, "along c": 3.5, "along a": 4.0}, "electron_density_of_states_mass_mₑ": 4.1, "effective_density_of_conduction_states_at_300_K_per_cm3": 2.1e+20, "conduction_bottom_at": "zone-boundary point k = (0.5, 0.5, 0)", "distance_to_the_next_conduction_band_eV": 0.0, "hole_mass_mₑ": 8.5, "hole_masses_by_direction_mₑ": {"along a": 5.0, "along b": 7.5, "along c": 46}, "hole_density_of_states_mass_mₑ": 9.8, "effective_density_of_valence_states_at_300_K_per_cm3": 7.7e+20, "valence_top_at": "Γ", "distance_to_the_next_valence_band_eV": 0.0}, "structure": {"cell": {"a": 10.546, "b": 8.427, "c": 13.593}, "sites": [["K", "4c", 0, 0.1281, 0.25], ["K", "8d", 0.2343, 0.1239, 0.5007], ["Ir", "4c", 0, 0.6241, 0.25], ["C", "8d", 0.0562, 0.2062, 0.8449], ["C", "8d", 0.0569, 0.4569, 0.3464], ["C", "8d", 0.172, 0.3757, 0.6867], ["N", "8d", 0.0883, 0.1055, 0.8978], ["N", "8d", 0.0901, 0.3601, 0.4017], ["N", "8d", 0.2297, 0.1252, 0.1477]], "relaxed_in": "r²SCAN", "starting_structure": "a measured one from the Crystallography Open Database"}, "ground_state": {"method": "r²SCAN", "program": "dft", "energy_above_hull_meV_per_atom": 0, "magnetic_order": "none"}, "notes_on_the_results": {"notes": ["Two bands meet at the conduction bottom, to within 5 meV.", "With spin–orbit coupling the valence top is at the zone-boundary point k = (0.5, 0.5, 0), so the holes' masses may differ from these.", "The remaining notes are on the crystal's structure and ground state.", "The ground state's band edges weren't searched for again with spin–orbit coupling, so its gap with that may be too wide."], "on_the_method": {"known_error": "We have no test on bands as narrow as its holes', whose masses depend strongly on the functional, and whose real carriers often hop as small polarons."}}, "run_times": {"this_property": ["r²SCAN single point with band energies, 6 runs (64 atoms, 12 k-points): from 12 s (bands at 1 k-point) to 3.5 min (bands at 320 k-points) on 16 vCPUs (AMD EPYC), summing to 10 min.", "BoltzTraP2, band interpolation and Boltzmann transport (64 atoms, 24 bands, 313 irreducible k-points): 3 s on 4 vCPUs (AMD EPYC).", "Together these used 2.7 vCPU-hours."]}}